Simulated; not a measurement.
{"formula": "BaIr2Ga2", "space_group": "I4/mmm", "property": "electric field gradients and quadrupole couplings", "method": {"name": "r²SCAN", "program": "dft", "known_error": "These runs use's own PAW data, which differ from the ground state's."}, "notes": ["The gradients are for atoms at rest. Vzz is the tensor's principal value of largest size. A coupling is the size of eQVzz/h, for the isotope's tabulated quadrupole moment Q (Stone, IAEA, INDC(NDS)-0833, 2021).", "Spin–orbit coupling is left out, which can move the gradients at and beside Ir. In our tests it moved some heavy elements' by next to nothing, and Bi's in Bi₂Se₃ by over half."], "caution": "Some of these results are doubtful; see the notes after them.", "values": {"sites": {"Ba": {"Vzz_1e21_V_per_m2": -16.8, "asymmetry": 0.0, "isotope": "137Ba", "quadrupole_coupling_size_MHz": 95.6, "highest_NQR_line_MHz": 47.8}, "Ir": {"Vzz_1e21_V_per_m2": 24.8, "asymmetry": 0.0, "Vzz_axis": "along c", "isotope": "191Ir", "quadrupole_coupling_size_MHz": 489, "highest_NQR_line_MHz": 244}, "Ga": {"Vzz_1e21_V_per_m2": 3.75, "asymmetry": 0.0, "isotope": "69Ga", "quadrupole_coupling_size_MHz": 15.5, "highest_NQR_line_MHz": 7.76}}}, "structure": {"cell": {"a": 4.402, "c": 10.609}, "sites": [["Ba", "2a", 0, 0, 0], ["Ir", "4d", 0, 0.5, 0.25], ["Ga", "4e", 0, 0, 0.3579]], "relaxed_in": "r²SCAN", "starting_structure": "a calculated one from the Alexandria database"}, "ground_state": {"method": "r²SCAN", "program": "dft", "energy_above_hull_meV_per_atom": 69, "magnetic_order": "none"}, "notes_on_the_results": {"notes": ["By Löwdin's projections in the DFT code, Ir's d orbitals hold 8.14 electrons, and dxy + dx²−y² − (dxz + dyz)/2 − dz² is −0.24, with z along the axis of Vzz. These counts move charge from anions to cations, so they compare only between sites with like neighbours, and to about 0.03 electron. A positive imbalance makes Vzz more positive, but uneven p orbitals, which aren't counted, often outweigh it.", "The gradient at Ir is less sure than the known error says.", "At Ba and Ga, a coarser mesh of k-points may change the gradient by up to a quarter, or by 0.04 × 10²¹ V/m² where it is small.", "The remaining notes are on the crystal's structure and ground state.", "The crystal lies 69 meV per atom above another structure of this formula, one from OQMD in space group Fddd."]}, "run_times": {"this_property": ["r²SCAN single point with electric field gradients (5 atoms, 4,000 k-points): 48 s on 4 vCPUs (Intel Xeon).", "r²SCAN single point with electric field gradients on a coarser k-mesh as a check (5 atoms, 1,944 k-points): 20 s on 4 vCPUs (Intel Xeon).", "r²SCAN single point (5 atoms, 864 k-points): 12 s on 4 vCPUs (Intel Xeon).", "Together these used 5.3 vCPU-minutes."]}}